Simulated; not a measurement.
{"formula": "LiNbO3", "space_group": "R3c", "property": "a dopant's or impurity's charge states, levels and formation energy", "of": {"defect": "interstitial N"}, "series": ["Guests between the atoms in LiNbO3 (R3c)", "N between the atoms in different crystals"], "results": {"r²SCAN": {"method": {"name": "r²SCAN supercell at one k-point, searched from several starting structures in PBEsol, with more supplied afterwards, corrected for its size, and set against HSE06's band edges, with the energies of the states that are stable or nearly so from a larger supercell of 190 atoms", "program": "VASP 6.6.1 for the supercells and the alignment of the band edges, and our DFT code for the host's permittivities, gap in HSE06 and competing phases, with our own scripts for the search, the relaxations and the size correction", "known_error": "As it's run here, against 10 measured levels of interstitials (all in Si or Ge), this method was 0.08 eV off on average, or 7% of the gap (18% at worst), where guessing mid-gap is 27% off. Any that it didn't find in the gap (2) count as at its edge. That passed our mark. The tests of the method as it's run here weren't blind: the calculation, and our rules for which values count, were refined after results on those cases had been seen, though nothing was fitted to them. Formation energies were checked only for 8 interstitial 3d metals in Si, and were 0.43 eV (16%) from measured ones on average, and mostly too low.", "formation_energies": "They are VASP's, all lowered by 0.07 eV, which is our DFT code's difference from it on single points at a charge of +2, each with its own elements. That is because VASP's PAW files here are lighter. At a charge of −3 the shifted energy still lies about 0.28 eV below our DFT code's."}, "values": {"host_band_gap_in_HSE06_eV": 5.03, "stable_charges": null, "transition_levels": [{"charges": "+5/+3", "above_valence_band_eV": null, "below_conduction_band_eV": null}, {"charges": "+3/+2", "above_valence_band_eV": null, "below_conduction_band_eV": null}, {"charges": "+2/0", "above_valence_band_eV": 2.54, "below_conduction_band_eV": 2.49}, {"charges": "0/-1", "above_valence_band_eV": 3.21, "below_conduction_band_eV": 1.82}, {"charges": "-1/-3", "above_valence_band_eV": 3.66, "below_conduction_band_eV": 1.37}], "formation_energy_with_fermi_level_at_valence_band_top_eV": {"+5": -7.49, "+4": -4.54, "+3": null, "+2": 0.05, "+1": 2.68, "0": 5.13, "-1": 8.34, "-2": 12.86, "-3": 15.66}, "formation_energy_with_fermi_level_in_mid_gap_eV": null, "growth_for_these_energies": {"favours_the_defect": "most", "chemical_potentials_from_elements_at_0_K_eV": {"N": -1.03}, "in_equilibrium_with": ["N₂ gas at 1000 K and 1 bar"]}, "unpaired_electrons": {"+5": 0, "+3": 0, "+2": 1, "0": 1, "-1": 0, "-3": 0}}, "bader_charges": {"method": "Bader's partition of r²SCAN's density in our DFT code, on VASP's structures and spins, in units of e. They are usually much smaller than formal charges.", "by_the_cell's_charge": {"+5": {"guest": 0.93, "nearest_neighbours": [{"element": "O", "count": 3, "mean_charge": -0.59, "in_the_perfect_crystal": -1.26}]}, "+2": {"guest": 0.21, "nearest_neighbours": [{"element": "O", "count": 2, "mean_charge": -0.86, "in_the_perfect_crystal": -1.26}]}, "0": {"guest": -0.46, "nearest_neighbours": [{"element": "O", "count": 1, "mean_charge": -0.69, "in_the_perfect_crystal": -1.26}]}, "−1": {"guest": -0.73, "nearest_neighbours": [{"element": "O", "count": 1, "mean_charge": -0.84, "in_the_perfect_crystal": -1.26}]}, "−3": {"guest": -1.49, "nearest_neighbours": [{"element": "Li", "count": 1, "mean_charge": 0.9, "in_the_perfect_crystal": 0.91}, {"element": "Nb", "count": 2, "mean_charge": 2.73, "in_the_perfect_crystal": 2.87}]}}}, "second_code": {"method": "Our DFT code repeated the stable states in r²SCAN as single points on VASP's structures and spins, with its own PAW files and its own energies of the elements. It then searched each for a lower electronic state, with the spin free and the atoms held. The structures, the band edges, any change in a larger supercell and any hydrogen-like estimate are taken from the first calculation, so those aren't checked.", "levels_above_valence_band": {"(+2/0)": {"VASP_eV": 2.54, "dft_eV": 2.57, "difference_as_percent_of_the_gap": 0.7}, "(0/−1)": {"VASP_eV": 3.21, "dft_eV": 3.23, "difference_as_percent_of_the_gap": 0.4}, "(−1/−3)": {"VASP_eV": 3.66, "dft_eV": 3.76, "difference_as_percent_of_the_gap": 1.9}}, "search_by_charge": {"+5": "It found no state more than 0.05 eV lower.", "+2": "It found no state more than 0.05 eV lower.", "0": "It found no state more than 0.05 eV lower.", "−1": "It found no state more than 0.05 eV lower.", "−3": "It found no state more than 0.05 eV lower."}}, "g0w0": {"method": "Our DFT code ran G₀W₀ from r²SCAN, without spin–orbit coupling, on the host's own cell, with a k-mesh of 3×3×3, and on the defect's closed shells, with the supercell's 80 sites and one k-point. A closed shell's quasiparticle gives the level with the atoms held, and our own code corrects that for the cell's size, taking its charge as a point. VASP's energy of the relaxation that follows is added where an electron leaves, and subtracted where one arrives. A level that takes several electrons at once is the mean of its steps. These levels weren't converged in the cell's size or checked against measurements, and a d or f level can depend strongly on the functional from which G₀W₀ starts.", "host's_gap_eV": 5.3, "levels": {"(0/−1)": {"r²SCAN's_level_as_percent_of_HSE06's_gap": 64, "G₀W₀'s_level_above_its_valence_band_eV": 3.32, "as_percent_of_its_gap": 63, "steps": [{"from_charge": -1, "to_charge": 0, "G₀W₀'s_level_with_the_atoms_held_eV": 1.93, "r²SCAN's_relaxation_energy_eV": 1.48, "change_in_a_larger_supercell_eV": -0.09}]}}}}, "HSE06": {"method": {"name": "HSE06 supercell at one k-point, with the atoms relaxed from where r²SCAN left them after a search in PBEsol, and from the structures that were supplied afterwards, and corrected for its size, with r²SCAN's changes of energy in a larger supercell of 190 atoms", "program": "Our DFT code, after the semilocal runs in VASP 6.6.1, with our own scripts for the search, the relaxations and the size correction", "known_error": "As it's run here, against 9 measured levels of interstitials (all in Si or Ge), this method was 0.13 eV off on average, or 12% of the gap (28% at worst), where guessing mid-gap is 26% off. Any that it didn't find in the gap (2) count as at its edge. That missed our pass mark, since it lacked over a fifth of the levels. It gave no value for 1 more. The tests of the method as it's run here weren't blind: the calculation, and our rules for which values count, were refined after results on those cases had been seen, though nothing was fitted to them."}, "values": {"host_band_gap_eV": 5.13, "stable_charges": null, "transition_levels": [{"charges": "+5/+2", "above_valence_band_eV": null, "below_conduction_band_eV": null}, {"charges": "+2/0", "above_valence_band_eV": 2.69, "below_conduction_band_eV": 2.44}, {"charges": "0/-1", "above_valence_band_eV": 3.34, "below_conduction_band_eV": 1.79}, {"charges": "-1/-3", "above_valence_band_eV": 3.89, "below_conduction_band_eV": 1.24}]}}, "DD-RSH-CAM": {"method": {"name": "DD-RSH-CAM supercell at one k-point, with the atoms relaxed from where r²SCAN left them after a search in PBEsol, and from the structures that were supplied afterwards, and corrected for its size, with r²SCAN's changes of energy in a larger supercell of 190 atoms", "program": "Our DFT code, after the semilocal runs in VASP 6.6.1, with our own scripts for the search, the relaxations and the size correction", "known_error": "As it's run here, against 9 measured levels of interstitials (all in Si or Ge), this method was 0.23 eV off on average, or 20% of the gap (54% at worst), and mostly too high, where guessing mid-gap is 26% off. Any that it didn't find in the gap (2) count as at its edge. That missed our pass mark, since it lacked over a fifth of the levels. It gave no value for 1 more. The tests of the method as it's run here weren't blind: the calculation, and our rules for which values count, were refined after results on those cases had been seen, though nothing was fitted to them."}, "values": {"host_band_gap_eV": 6.19, "stable_charges": null, "transition_levels": [{"charges": "+5/+2", "above_valence_band_eV": null, "below_conduction_band_eV": null}, {"charges": "+2/0", "above_valence_band_eV": 3.49, "below_conduction_band_eV": 2.71}, {"charges": "0/-1", "above_valence_band_eV": 4.17, "below_conduction_band_eV": 2.02}, {"charges": "-1/-3", "above_valence_band_eV": 4.64, "below_conduction_band_eV": 1.55}]}}}, "agreement": "This defect has no settled list of stable charges in r²SCAN, HSE06 or DD-RSH-CAM, so the functionals aren't compared on those, or on whether it has donor or acceptor levels. Of the levels that can be compared, (+2/0) differs most: r²SCAN, HSE06 and DD-RSH-CAM put it 50%, 52% and 56% of the way up their gaps, and differ by 6% of the gap. Levels that aren't settled in r²SCAN, HSE06 and DD-RSH-CAM are left out of this comparison, and may differ more. These results aren't independent: they share the structures that were supplied, the hybrids otherwise start from r²SCAN's structures and spins, or from each other's, and try no other charge, and r²SCAN takes HSE06's band edges.", "explaining_quantities": {"about": "These are for the first supercell, and the charges that came out stable, except those whose energy is only an estimate. Each functional relaxes from the last one's structure, and stops once it's predicted to gain under 8 meV more (16 in r²SCAN, after its first step), so distances may be a few hundredths of an Å off its own minimum, or still the last one's. One k-point can split bonds that should be equal, by as much as 6% for a soft centre in a narrow gap, and so a splitting of that size doesn't show a real distortion. A guest's move off its site may be false too. Orbitals are Kohn–Sham ones at the supercell's one k-point, which misses the band edges, and count from that functional's own valence-band top with no correction for the cell's charge, so they aren't transition levels. The nearest atoms needn't all be bonded.", "host_band_edges_on_r²SCAN's_structure_with_the_mean_potentials_aligned": {"r²SCAN": {"valence_band_top_eV": 0.0, "conduction_band_bottom_eV": 3.94}, "HSE06": {"valence_band_top_eV": -0.71, "conduction_band_bottom_eV": 4.32}}, "host_static_permittivity_in_r²SCAN_principal_values": [24.3, 39.6, 39.6], "r²SCAN": {"moments_and_shares": "within VASP's atomic spheres", "by_charge": {"+5": {"is_settled": false, "nearest_atoms_Å": {"O": [1.26, 1.26, 1.27, 2.9]}, "largest_move_of_a_host_atom_Å": 2.25, "the_cell's_moment_μB": 0, "highest_filled_orbital": {"eV": 0.03, "percent_on_the_guest": 0}, "lowest_empty_orbital": {"eV": 3.35, "percent_on_the_guest": 32}}, "+2": {"is_settled": false, "nearest_atoms_Å": {"O": [1.34, 1.4, 2.46], "Li": [1.98]}, "largest_move_of_a_host_atom_Å": 0.53, "the_cell's_moment_μB": 1, "moment_on_the_guest_μB": 0.52, "highest_filled_orbital": {"eV": 1.41, "percent_on_the_guest": 44}, "lowest_empty_orbital": {"eV": 3.4, "percent_on_the_guest": 23}}, "0": {"is_settled": false, "nearest_atoms_Å": {"O": [1.32], "Nb": [2.04, 2.14], "Li": [2.48]}, "largest_move_of_a_host_atom_Å": 0.89, "the_cell's_moment_μB": 1, "moment_on_the_guest_μB": 0.42, "highest_filled_orbital": {"eV": 1.32, "percent_on_the_guest": 40}, "lowest_empty_orbital": {"eV": 3.13, "percent_on_the_guest": 25}}, "-1": {"is_settled": false, "nearest_atoms_Å": {"O": [1.43], "Nb": [1.99, 2.05], "Li": [2.0]}, "largest_move_of_a_host_atom_Å": 0.68, "the_cell's_moment_μB": 0, "highest_filled_orbital": {"eV": 1.65, "percent_on_the_guest": 37}, "lowest_empty_orbital": {"eV": 3.86, "percent_on_the_guest": 0}}, "-3": {"is_settled": false, "nearest_atoms_Å": {"Nb": [1.86, 2.0], "Li": [2.08, 2.38]}, "largest_move_of_a_host_atom_Å": 2.95, "the_cell's_moment_μB": 0, "highest_filled_orbital": {"eV": 1.06, "percent_on_the_guest": 2}, "lowest_empty_orbital": {"eV": 3.79, "percent_on_the_guest": 0}}}}, "HSE06": {"moments_and_shares": "Hirshfeld's and Voronoi's, in our DFT code", "by_charge": {"+5": {"is_settled": false, "nearest_atoms_Å": {"O": [1.24, 1.24, 1.24], "Li": [2.7]}, "largest_move_of_a_host_atom_Å": 1.74, "the_cell's_moment_μB": 0, "highest_filled_orbital": {"eV": 0.0, "percent_on_the_guest": 0}, "lowest_empty_orbital": {"eV": 4.43, "percent_on_the_guest": 19}}, "+2": {"is_settled": false, "nearest_atoms_Å": {"O": [1.35, 1.36, 2.5], "Li": [1.95]}, "largest_move_of_a_host_atom_Å": 0.59, "the_cell's_moment_μB": 1, "moment_on_the_guest_μB": 0.6, "highest_filled_orbital": {"eV": 1.54, "percent_on_the_guest": 46}, "lowest_empty_orbital": {"eV": 4.78, "percent_on_the_guest": 25}}, "0": {"is_settled": false, "nearest_atoms_Å": {"O": [1.29], "Nb": [2.03, 2.14], "Li": [2.51]}, "largest_move_of_a_host_atom_Å": 0.88, "the_cell's_moment_μB": 1, "moment_on_the_guest_μB": 0.53, "highest_filled_orbital": {"eV": 1.46, "percent_on_the_guest": 46}, "lowest_empty_orbital": {"eV": 4.54, "percent_on_the_guest": 30}}, "-1": {"is_settled": false, "nearest_atoms_Å": {"O": [1.42], "Nb": [1.97, 2.04], "Li": [2.02]}, "largest_move_of_a_host_atom_Å": 0.7, "the_cell's_moment_μB": 0, "highest_filled_orbital": {"eV": 1.84, "percent_on_the_guest": 45}, "lowest_empty_orbital": {"eV": 5.15, "percent_on_the_guest": 1}}, "-3": {"is_settled": false, "nearest_atoms_Å": {"Nb": [1.83, 1.99], "Li": [2.11, 2.39]}, "largest_move_of_a_host_atom_Å": 2.96, "the_cell's_moment_μB": 0, "highest_filled_orbital": {"eV": 1.07, "percent_on_the_guest": 4}, "lowest_empty_orbital": {"eV": 5.07, "percent_on_the_guest": 1}}}}, "DD-RSH-CAM": {"moments_and_shares": "Hirshfeld's and Voronoi's, in our DFT code", "by_charge": {"+5": {"is_settled": false, "nearest_atoms_Å": {"O": [1.23, 1.22, 1.23], "Li": [2.69]}, "largest_move_of_a_host_atom_Å": 1.75, "the_cell's_moment_μB": 0, "highest_filled_orbital": {"eV": 0.01, "percent_on_the_guest": 0}, "lowest_empty_orbital": {"eV": 5.61, "percent_on_the_guest": 10}}, "+2": {"is_settled": false, "nearest_atoms_Å": {"O": [1.33, 1.34, 2.52], "Li": [1.95]}, "largest_move_of_a_host_atom_Å": 0.62, "the_cell's_moment_μB": 1, "moment_on_the_guest_μB": 0.63, "highest_filled_orbital": {"eV": 1.54, "percent_on_the_guest": 45}, "lowest_empty_orbital": {"eV": 6.0, "percent_on_the_guest": 6}}, "0": {"is_settled": false, "nearest_atoms_Å": {"O": [1.28, 2.53], "Nb": [2.02, 2.15]}, "largest_move_of_a_host_atom_Å": 0.88, "the_cell's_moment_μB": 1, "moment_on_the_guest_μB": 0.56, "highest_filled_orbital": {"eV": 1.33, "percent_on_the_guest": 48}, "lowest_empty_orbital": {"eV": 5.76, "percent_on_the_guest": 24}}, "-1": {"is_settled": false, "nearest_atoms_Å": {"O": [1.41], "Nb": [1.96, 2.03], "Li": [2.01]}, "largest_move_of_a_host_atom_Å": 0.71, "the_cell's_moment_μB": 0, "highest_filled_orbital": {"eV": 2.0, "percent_on_the_guest": 47}, "lowest_empty_orbital": {"eV": 6.22, "percent_on_the_guest": 1}}, "-3": {"is_settled": false, "nearest_atoms_Å": {"Nb": [1.82, 2.0], "Li": [2.15, 2.38]}, "largest_move_of_a_host_atom_Å": 2.97, "the_cell's_moment_μB": 0, "highest_filled_orbital": {"eV": 1.04, "percent_on_the_guest": 23}, "lowest_empty_orbital": {"eV": 6.12, "percent_on_the_guest": 1}}}}}, "structure": {"host": {"relaxed_in": "r²SCAN", "relaxed_by": "our DFT code", "cell": {"a": 5.138, "c": 13.884}, "sites": [["Li", "6a", 0, 0, 0], ["Nb", "6a", 0, 0, 0.2181], ["O", "18b", 0.0448, 0.3435, 0.2812]], "starting_structure": "a measured one from the Crystallography Open Database"}, "defect_in_r²SCAN": {"supercell_vectors_Å": [[-5.138, -8.899, 0.0], [-10.275, 0.0, 0.0], [-5.138, -2.966, -9.256]], "the_16_nearest_atoms_from_the_guest_by_charge_Å": {"+5, not settled": [["O", -0.6, 1.11, -0.01], ["O", -0.66, -1.08, -0.01], ["O", 1.27, -0.03, -0.02], ["O", -1.93, 0.07, 2.16], ["O", 0.91, -1.71, 2.16], ["O", 1.02, 1.64, 2.16], ["Li", 0.0, 0.0, 2.94], ["O", 0.75, -1.53, -2.5], ["O", -1.7, 0.12, -2.5], ["O", 0.96, 1.41, -2.51], ["Li", 0.07, -2.98, 0.58], ["Li", -2.62, 1.43, 0.58], ["Li", 2.55, 1.56, 0.58], ["Nb", 2.62, -1.55, 1.32], ["Nb", 0.0, 0.0, -3.32], ["Nb", -2.66, -1.49, 1.32]], "+2, not settled": [["O", -0.82, -0.92, 0.52], ["O", 0.66, -0.52, -1.12], ["Li", 0.18, 1.09, 1.64], ["O", 2.11, 0.94, 0.84], ["O", -1.8, 0.68, -1.62], ["Li", -0.16, -2.36, -0.87], ["Nb", -0.17, 1.03, -2.51], ["O", 1.68, -2.0, 0.91], ["Nb", 2.68, -0.67, 0.0], ["O", -0.97, 2.51, 0.84], ["O", 0.69, 2.37, -1.48], ["Nb", -2.83, -0.67, -0.25], ["Nb", 0.06, -2.2, 2.28], ["O", 0.68, -0.58, 3.06], ["O", -1.95, -2.06, -1.58], ["O", -3.19, 0.88, 0.78]], "0, not settled": [["O", 1.14, -0.13, -0.66], ["Nb", -0.23, -1.58, -1.28], ["Nb", -0.33, 1.63, 1.35], ["Li", -0.31, 1.59, -1.87], ["O", -1.3, 0.2, 2.15], ["O", -1.92, 1.69, -0.15], ["Li", 2.56, 0.0, 0.62], ["O", -2.01, -1.76, -0.29], ["O", 0.59, 2.7, -0.22], ["O", -1.16, -0.11, -2.53], ["Li", -2.78, -0.02, 0.45], ["O", 1.37, 1.39, 2.13], ["O", 1.61, -1.35, 2.05], ["O", 0.71, -2.84, -0.25], ["Li", -0.27, -1.41, 2.78], ["O", 1.26, -1.47, -2.77]], "-1, not settled": [["O", 0.87, -0.76, 0.85], ["Nb", -0.28, -1.92, -0.44], ["Li", -0.22, 0.94, -1.75], ["Nb", -0.24, 0.93, 1.81], ["O", -1.22, -0.74, -2.0], ["O", -2.04, 1.25, 0.66], ["O", 0.71, 2.44, 0.56], ["O", 1.7, 1.11, -1.9], ["O", 1.35, -1.79, -1.82], ["O", -1.94, -2.13, 0.46], ["Li", 2.65, -0.5, 1.22], ["O", -1.26, -0.37, 2.77], ["Li", -2.84, -0.48, 1.22], ["O", 1.42, 0.85, 2.85], ["O", -1.24, 2.59, -1.86], ["Nb", 2.29, 2.51, -0.41]], "-3, not settled": [["Nb", -1.62, 0.16, -0.91], ["Nb", 1.06, -1.2, 1.2], ["Li", 0.98, 1.73, 0.62], ["Li", 0.88, -1.36, -1.74], ["O", 0.16, -2.82, -0.01], ["O", -0.99, -1.29, -2.36], ["O", 2.34, -1.6, -0.42], ["O", -0.78, -1.63, 2.23], ["O", 2.68, 0.04, 1.12], ["O", -0.81, 1.48, -2.38], ["O", -2.38, 1.72, -0.05], ["O", -2.68, -1.21, -0.05], ["O", 1.85, 0.34, -2.31], ["O", 1.15, 0.0, 2.76], ["O", -0.78, 1.77, 2.34], ["O", -0.09, 3.26, -0.03]]}}}, "notes": {"on all the methods": ["Charges from +5 to −3 were calculated, in a supercell of 80 atoms whose images lie 10.3 Å apart. There, at one mean-value k-point, away from Γ, VASP relaxed 179 defect structures with PBEsol, and then, with r²SCAN, the best at each charge that the defect held. A relaxation stops, often at its first step in the second functional, once it is predicted to gain under 4 meV more in the first or 8 meV in the second (16 after its first step), and that gain is counted. One that runs out of steps may have up to 50 meV left. The size correction (after Kumagai and Oba) uses a static permittivity of 24 to 40 by axis. Of the structures in PBEsol, 108 began from random places, at charges of +5, +4, +3, +2, +1, 0, −1, −2 and −3, and nine of these came to no usable end. Where PBEsol left other forms near the best there, the lowest few were relaxed in r²SCAN too. Last, 19 in PBEsol began from the best structure of a nearby charge. That stage, with its finds carried to nearby charges, lowered the first supercell's own state by 0.26 eV at +2 and 0.47 eV at +1. Since the first supercell's size can decide between close structures, two more of them, at a charge of −3, were relaxed in r²SCAN in a larger one too. No clearly lower state came of that. After all that, two more structures were supplied, since earlier runs suggested a lower state or a further stable charge. At +5 there was one that this study's own search had found and set aside, since atoms that it pushes outwards end in the far half of the first supercell. At −3 there was one that we had reached by relaxations, at this charge or others, from a starting structure with the guest in a host atom's place and that atom beside it. Each was relaxed in r²SCAN in the first supercell and, if it was sound there, in the larger one, which decides. That lowered r²SCAN's own state by 0.16 eV at +5 and 0.86 eV at −3. Each form that we had reached so was also tried in PBEsol at any nearby charge where it seemed promising, and only the best were supplied. A form that had been set aside was also relaxed in PBEsol at any nearby charges that the defect held, and was supplied there only if it then seemed likely to win. At +5 one Li that has left its site ends 5.8 Å from the defect's centre in the first supercell. Such a form may be two defects that would part further in a crystal, and the size correction takes its charge as one point, so its energy is less sure than usual.", "But for what was supplied, only its likeliest places and some random ones were calculated, so a lower one may have been missed.", "A guest that takes a host atom's site, and leaves that atom between the others, can count as this defect too, but the search often misses such forms. The values aren't compared with those of the two as separate defects, which may cost less.", "At a charge of −3 it has in effect taken one O's site in the first supercell, so the atom without a site is the host's.", "Only the nearest neighbours are listed, so longer bonds may be left out.", "Every value leaves out spin–orbit coupling, which in r²SCAN narrows the host's gap by 0.04 eV (1%).", "The host was relaxed with its symmetry kept. On a coarser k-mesh that both codes took, VASP's gap with the supercell's PAW files differs from our DFT code's in HSE06 by −0.108 eV (−2.2%), and in DD-RSH-CAM by −0.125 eV (−2.1%). The conduction-band bottom is set by our DFT code's gap, so depths below it from VASP's cells would change by as much against VASP's own.", "DD-RSH-CAM's share of exact exchange comes from the electronic permittivity in r²SCAN, and wasn't made self-consistent. Fitted to the screening in the random-phase approximation on r²SCAN's bands, its inverse range is 1.40 Å⁻¹.", "The search can still miss a lower structure. In 91 settled defects of a random sample, twelve further random starting structures at each charge that they held lowered the least energy at some Fermi level by over 0.1 eV in 11, in r²SCAN's first supercell. The median of those falls was 0.4 eV (17% of the gap), and the largest 1.9 eV. Counting unstable charges too, 27 of 424 states fell by over 0.1 eV. This record's values include no such further random structures.", "At a charge of +2 and +1, the stage with random starts replaced the search's earlier state, for a gain of under 0.5 eV. That earlier state didn't go on to any larger supercell or hybrid, where it could be the lower. ", "To scale any error here, 0.1 eV is 2% of this crystal's gap in HSE06. The tests and other runs of ours that the methods' notes cite mostly used earlier builds of the programs."], "on r²SCAN": ["Aligned by the mean electrostatic potential, HSE06's valence-band top lies 0.71 eV below r²SCAN's, and its conduction-band bottom 0.38 eV above r²SCAN's, whose gap is 3.94 eV with the supercell's settings. Unless it is said below, a deep level stays put while those edges move, so its depth changes by that edge's shift.", "With r²SCAN, VASP also relaxed the states that are stable or nearly so in a larger supercell, of 190 atoms whose images lie 13.7 Å apart, and corrected them likewise. That changed their energies by −0.01 eV at +5, −0.23 eV at +4, +0.08 eV at +3, +0.03 eV at +2, +0.02 eV at +1, −0.01 eV at 0, −0.10 eV at −1, −0.06 eV at −2 and +0.06 eV at −3. The results include those changes, while the structures and the relaxation that follows a capture are the first cell's. Any other charge takes the change of the nearest one that was repeated. Counting from the valence-band top, the first cell alone gave (+5/+2) at 2.50 eV; (+2/0) at 2.55 eV; (0/−1) at 3.31 eV; (−1/−3) at 3.58 eV. Not all of that is settled.", "The level (+2/0) takes more than one electron at once, but there the charge +1 lies 0.09 eV higher, so near that a negative U isn't shown. The level (−1/−3) takes more than one electron at once (negative U), and there the charge −2 lies 0.86 eV higher.", "At a charge of −3, it has 2 Nb at 1.86 to 2.00 Å and 1 Li at 2.08 Å, and one O atom has moved 2.9 Å away from it. At a charge of −1, it has 1 O at 1.43 Å. At a charge of 0, with one unpaired electron and 83% of the atoms' spin on one N and one O, it has 1 O at 1.32 Å, and one O atom has moved 0.9 Å away from it. At a charge of +2, with one unpaired electron and 64% of the atoms' spin on one N, it has 2 O at 1.34 to 1.40 Å. At a charge of +5, it has 3 O at 1.27 Å, and one Nb atom has moved 2.3 Å away from it.", "At a charge of +1 it or the atoms near it can rearrange, but the best such structure that was found misses being stable by 0.09 eV where it comes nearest: it has 2 O at 1.39 to 1.47 Å.", "From its element at 0 K, whatever else that would form, it costs 1.03 eV less.", "At a charge of +1 the defect can capture an electron from the conduction-band bottom, which frees 2.58 eV. Its luminescence isn't settled, since with the atoms held the charge of 0 didn't stay on the defect, so these numbers are only for information. The atoms then move, by 8.0 amu^½ Å in mass-weighted distance, and give 2.14 eV to phonons, so the emission peaks at 0.44 eV. Of that relaxation, 0.21 eV is the correction for the cell's size, mostly for the ions' polarisation beyond it. The motion and its forces are only those within the cell. Any error in HSE06's gap passes into these energies. So this capture's relaxation probably includes a step from one well to another, which one pair of parabolas doesn't describe, and no phonon energy, Huang–Rhys factor, barrier or width is given. This capture is at the level (+1/0), 2.45 eV above the valence-band top and 2.58 eV below the conduction-band bottom. That isn't among the levels above, since the state at a charge of +1 misses being stable by 0.09 eV where it comes nearest. In that state, it has 2 O at 1.39 to 1.47 Å.", "At a charge of +5 the correction for the cell's size is 1.3 eV. It takes the charge as a point, and hasn't been tested here at so high a charge, so what rests on that state is less sure than usual.", "The closed shell at a charge of +3 came out unstable beside a stable open one, from whose structure it may not have been started. So a lower form or spin of it may have been missed, and its energy and levels aren't settled. That charge may be the lowest in mid-gap, so the energy there isn't settled.", "These numbers aren't settled, and are only for information. The charges that came out stable are +5, +2, 0, −1 and −3. With the Fermi level at the valence-band top, the formation energy came out at −2.30 eV at a charge of +3. Counted from the valence-band top, the runs put the level (+5/+2) at 2.51 eV. In mid-gap the formation energy came out at 5.08 eV.", "N₂ is taken as no richer than at 1000 K and 1 bar, and all else is at 0 K. With the Fermi level less than 1.50 eV above the valence-band top its energy is below zero, so it would form until it had pushed the Fermi level back.", "Its structure at a charge of +3 isn't described here, and may differ by bonds that are broken or made. In such a compound of Nb, HSE06's gap may be too wide as well as too narrow, and the levels' depths err with it. The edges' error also passes into the formation energies of charged states, and of those with a shallow or localised carrier.", "The chemical potentials rest on energies at 0 K in r²SCAN, by our DFT code, of the elements, the host and any competing phases, each relaxed within its symmetry and searched for lower magnetic states in small cells. Those phases were picked from lists of known and predicted crystals by earlier calculations and learned potentials' estimates, so one may have been missed. Unmeasured cells that seem to be only the host with a little of the guest weren't counted.", "At a charge of +5 it has pushed one Nb so far that it may have taken that atom's site, and left that atom as the interstitial. The two may then cost less apart."], "on HSE06": ["Our DFT code then relaxed the perfect cell and eleven of the defect's structures in HSE06, on the same lattice. The perfect cell's atoms moved by up to 0.06 Å, which gained 0.96 eV, and the defect's structures were given the same moves beforehand. The valence-band top and the gap of 5.13 eV are HSE06's by our DFT code for the crystal's own cell, whose atoms were relaxed likewise, but on a k-mesh and with its symmetry kept. That widened the gap by 0.10 eV.", "The study in r²SCAN has these doubts. The closed shell at a charge of +3 came out unstable beside a stable open one, from whose structure it may not have been started. So a lower form or spin of it may have been missed, and its energy and levels aren't settled. That charge may be the lowest in mid-gap, so the energy there isn't settled. The hybrid started only from what was supplied, and from that study's structures, so a level beside a charge of +3 isn't settled here either.", "At each structure's end our DFT code searched for a lower electronic state, with the net spin free. The atoms were held in that search, so it can miss a state that is lower only once they have moved. For the states that count it found none more than 0.03 eV lower.", "Last, this hybrid relaxed the defect straight from each supplied structure. At −3 that gave the state that counts, whose gain on relaxing is from there. At +5 that gave no clearly lower state that is counted.", "With r²SCAN, VASP also relaxed the states that are stable or nearly so in a larger supercell, of 190 atoms whose images lie 13.7 Å apart, and corrected them likewise. That changed their energies by −0.01 eV at +5, −0.23 eV at +4, +0.08 eV at +3, +0.03 eV at +2, +0.02 eV at +1, −0.01 eV at 0, −0.10 eV at −1, −0.06 eV at −2 and +0.06 eV at −3. HSE06 wasn't run in that cell, and its energies at those charges are given the same changes. Any other charge takes the change of the nearest one that was repeated. But the hybrid's state takes −0.19 eV at +5 instead, which is r²SCAN's change for another of its structures or spins.", "As the Fermi level rises through the gap, the defect's charge seems to go from +5 to +2, then 0, then −1, then −3. (+5/+2) isn't settled, and came out 2.65 eV above the valence-band top and 2.48 eV below the conduction-band bottom. It takes more than one electron at once (negative U), and there the charge +4 lies 0.45 eV higher and +3 lies 0.15 eV higher. (+2/0) lies 2.69 eV above the valence-band top and 2.44 eV below the conduction-band bottom. It takes more than one electron at once (negative U), and there the charge +1 lies 0.27 eV higher. (0/−1) lies 3.34 eV above the valence-band top and 1.79 eV below the conduction-band bottom. (−1/−3) lies 3.89 eV above the valence-band top and 1.24 eV below the conduction-band bottom. It takes more than one electron at once (negative U), and there the charge −2 lies 1.03 eV higher.", "Counting from the valence-band top, the study from r²SCAN's energies, in HSE06's gap of 5.03 eV on r²SCAN's structure, has (+5/+2) at 2.51 eV; (+2/0) at 2.54 eV; (0/−1) at 3.21 eV; (−1/−3) at 3.66 eV. Not all of that study's levels are settled.", "At a charge of −3, it has 2 Nb at 1.83 to 1.99 Å and 1 Li at 2.11 Å, and one O atom has moved 3.0 Å away from it. At a charge of −1, it has 1 O at 1.42 Å. At a charge of 0, with one unpaired electron and 85% of the atoms' spin on one N and one O, it has 1 O at 1.29 Å, and one O atom has moved 0.9 Å away from it. At a charge of +2, with one unpaired electron and 60% of the atoms' spin on one N, it has 2 O at 1.35 Å. At a charge of +5, it has 3 O at 1.24 Å, and one Nb atom has moved 1.7 Å away from it.", "At a charge of +3 it can rearrange, but the best such structure that was found misses being stable by 0.15 eV where it comes nearest: it has 2 O at 1.25 Å.", "The defect's own relaxation in HSE06 gained 0.17 eV at +5, 0.15 eV at +4, 0.19 eV at +3, 0.12 eV at +2, 0.08 eV at +1, 0.03 eV at 0, 0.04 eV at −1, 0.11 eV at −2 and 0.11 eV at −3.", "The following capture's numbers are only for information, and aren't settled, since one of its two states isn't counted as stable. At a charge of +3 the defect can capture an electron from the conduction-band bottom, which frees 2.63 eV. The atoms then move, by 8.8 amu^½ Å in mass-weighted distance, and give 1.80 eV to phonons, so the emission peaks at 0.82 eV. Of that relaxation, 0.36 eV is the correction for the cell's size, mostly for the ions' polarisation beyond it. The motion and its forces are only those within the cell. Any error in HSE06's gap passes into these energies. So this capture's relaxation probably includes a step from one well to another, which one pair of parabolas doesn't describe, and no phonon energy, Huang–Rhys factor, barrier or width is given. This capture is at the level (+3/+2), 2.50 eV above the valence-band top and 2.63 eV below the conduction-band bottom. That isn't among the levels above, since the state at a charge of +3 misses being stable by 0.15 eV where it comes nearest. In that state, it has 2 O at 1.25 Å.", "At a charge of +5 the correction for the cell's size is 1.0 eV. It takes the charge as a point, and hasn't been tested here at so high a charge, so what rests on that state is less sure than usual.", "In such a compound of Nb, HSE06's gap may be too wide as well as too narrow, and the levels' depths err with it.", "The search can miss holes that are trapped on separate anions, and the hybrid was given a further start for them only where its notes say so, on one choice of atoms. So a state with several holes may lie lower than any here, by some tenths of an eV or more, which would move or add levels on the valence band's side."], "on DD-RSH-CAM": ["Our DFT code then relaxed the perfect cell and eleven of the defect's structures in DD-RSH-CAM, on the same lattice. The perfect cell's atoms moved by up to 0.08 Å, which gained 1.75 eV, and the defect's structures were given the same moves beforehand. The valence-band top and the gap of 6.19 eV are DD-RSH-CAM's by our DFT code for the crystal's own cell, whose atoms were relaxed likewise, but on a k-mesh and with its symmetry kept. That widened the gap by 0.16 eV. DD-RSH-CAM's share of exact exchange falls from 100% at short range to 20% at long range, which is the inverse of the crystal's electronic permittivity, and is half way between at 0.3 Å. Where a band edge is made of d levels whose shell isn't full, DD-RSH-CAM's gap can be far too wide: by 1 to 3 eV in the monoxides from MnO to NiO (Liu et al., 2020, J. Phys.: Condens. Matter 32, 015502). In our tests it is 0.7 eV too wide in TiO₂, whose shell is empty, and in LiCoO₂, whose cobalt has no moment, it is 6.5 eV where HSE06 gives 4.2.", "The study in r²SCAN has these doubts. The closed shell at a charge of +3 came out unstable beside a stable open one, from whose structure it may not have been started. So a lower form or spin of it may have been missed, and its energy and levels aren't settled. That charge may be the lowest in mid-gap, so the energy there isn't settled. The hybrid started only from what was supplied, and from that study's structures, so a level beside a charge of +3 isn't settled here either.", "At each structure's end our DFT code searched for a lower electronic state, with the net spin free. The atoms were held in that search, so it can miss a state that is lower only once they have moved. For the states that count it found none more than 0.03 eV lower.", "Last, this hybrid relaxed the defect straight from each supplied structure. At −3 that gave the state that counts, whose gain on relaxing is from there. At +5 that gave no clearly lower state that is counted.", "With r²SCAN, VASP also relaxed the states that are stable or nearly so in a larger supercell, of 190 atoms whose images lie 13.7 Å apart, and corrected them likewise. That changed their energies by −0.01 eV at +5, −0.23 eV at +4, +0.08 eV at +3, +0.03 eV at +2, +0.02 eV at +1, −0.01 eV at 0, −0.10 eV at −1, −0.06 eV at −2 and +0.06 eV at −3. DD-RSH-CAM wasn't run in that cell, and its energies at those charges are given the same changes. Any other charge takes the change of the nearest one that was repeated. But the hybrid's state takes −0.19 eV at +5 instead, which is r²SCAN's change for another of its structures or spins.", "As the Fermi level rises through the gap, the defect's charge seems to go from +5 to +2, then 0, then −1, then −3. (+5/+2) isn't settled, and came out 3.34 eV above the valence-band top and 2.85 eV below the conduction-band bottom. It takes more than one electron at once (negative U), and there the charge +4 lies 0.42 eV higher and +3 lies 0.22 eV higher. (+2/0) lies 3.49 eV above the valence-band top and 2.71 eV below the conduction-band bottom. It takes more than one electron at once (negative U), and there the charge +1 lies 0.49 eV higher. (0/−1) lies 4.17 eV above the valence-band top and 2.02 eV below the conduction-band bottom. (−1/−3) lies 4.64 eV above the valence-band top and 1.55 eV below the conduction-band bottom. It takes more than one electron at once (negative U), and there the charge −2 lies 1.04 eV higher.", "Counting from the valence-band top, the study from r²SCAN's energies, in HSE06's gap of 5.0 eV, has (+5/+2) at 2.51 eV; (+2/0) at 2.54 eV; (0/−1) at 3.21 eV; (−1/−3) at 3.66 eV. That puts (+5/+2) 2.52 eV, (+2/0) 2.49 eV, (0/−1) 1.82 eV and (−1/−3) 1.37 eV below HSE06's conduction-band bottom. Not all of that study's levels are settled.", "At a charge of −3, it has 2 Nb at 1.82 to 2.00 Å and 1 Li at 2.15 Å, and one O atom has moved 3.0 Å away from it. At a charge of −1, it has 1 O at 1.41 Å, and one O atom has moved 0.7 Å away from it. At a charge of 0, with one unpaired electron and 87% of the atoms' spin on one N and one O, it has 1 O at 1.28 Å, and one O atom has moved 0.9 Å away from it. At a charge of +2, with one unpaired electron and 63% of the atoms' spin on one N, it has 2 O at 1.34 Å. At a charge of +5, it has 3 O at 1.23 Å, and one Nb atom has moved 1.8 Å away from it.", "At a charge of +3 it can rearrange, but the best such structure that was found misses being stable by 0.22 eV where it comes nearest: it has 2 O at 1.23 Å.", "The defect's own relaxation in DD-RSH-CAM gained 0.37 eV at +5, 0.34 eV at +4, 0.42 eV at +3, 0.26 eV at +2, 0.17 eV at +1, 0.07 eV at 0, 0.09 eV at −1, 0.21 eV at −2 and 0.22 eV at −3.", "The following capture's numbers are only for information, and aren't settled, since one of its two states isn't counted as stable. At a charge of +2 the defect can capture a hole from the valence-band top, which frees 3.13 eV. The atoms then move, by 8.8 amu^½ Å in mass-weighted distance, and give 1.76 eV to phonons, so the emission peaks at 1.37 eV. Of that relaxation, 0.43 eV is the correction for the cell's size, mostly for the ions' polarisation beyond it. The motion and its forces are only those within the cell. Any error in DD-RSH-CAM's gap passes into these energies. So this capture's relaxation probably includes a step from one well to another, which one pair of parabolas doesn't describe, and no phonon energy, Huang–Rhys factor, barrier or width is given. This capture is at the level (+3/+2), 3.13 eV above the valence-band top and 3.07 eV below the conduction-band bottom. That isn't among the levels above, since the state at a charge of +3 misses being stable by 0.22 eV where it comes nearest. In that state, it has 2 O at 1.23 Å.", "At a charge of +5 the correction for the cell's size is 1.0 eV. It takes the charge as a point, and hasn't been tested here at so high a charge, so what rests on that state is less sure than usual.", "The search can miss holes that are trapped on separate anions, and the hybrid was given a further start for them only where its notes say so, on one choice of atoms. So a state with several holes may lie lower than any here, by some tenths of an eV or more, which would move or add levels on the valence band's side."]}, "run_times": ["HSE06 single point, with a search for lower states, in our DFT code, 2 runs (80 to 81 atoms): 359 to 622 s each on 8 vCPUs (AMD EPYC, Intel Xeon).", "HSE06 relaxation, with a search for lower states, in our DFT code, 11 runs (80 to 81 atoms): 281 to 1,790 s each on 8 vCPUs (AMD EPYC, Intel Xeon).", "HSE06 band edges of the host in our DFT code (10 atoms): 14 s on 16 vCPUs (AMD EPYC).", "HSE06 relaxation of the host's own cell in our DFT code (10 atoms): 31 s on 8 vCPUs (AMD EPYC).", "HSE06 band edges of the host in our DFT code (10 atoms): 104 s on 8 vCPUs (Intel Xeon).", "DD-RSH-CAM single point, with a search for lower states, in our DFT code, 2 runs (80 to 81 atoms): 169 to 384 s each on 8 vCPUs (AMD EPYC).", "DD-RSH-CAM relaxation, with a search for lower states, in our DFT code, 11 runs (80 to 81 atoms): 386 to 3,082 s each on 8 vCPUs (AMD EPYC, Intel Xeon).", "DD-RSH-CAM band edges of the host in our DFT code (10 atoms): 30 s on 16 vCPUs (AMD EPYC).", "DD-RSH-CAM relaxation of the host's own cell in our DFT code (10 atoms): 57 s on 8 vCPUs (AMD EPYC).", "DD-RSH-CAM band edges of the host in our DFT code (10 atoms): 84 s on 8 vCPUs (Intel Xeon).", "HSE06 relaxation, with a search for lower states, in our DFT code (81 atoms): 17 s on one H100.", "DD-RSH-CAM relaxation, with a search for lower states, in our DFT code (81 atoms): 51 s on one H100.", "HSE06 single point of a reference in our DFT code (2 atoms): 6 s on 8 vCPUs (AMD EPYC).", "r²SCAN single point, with a search for lower states, in our DFT code, 6 runs (80 to 81 atoms): 29 to 93 s each on 8 vCPUs (AMD EPYC).", "r²SCAN single point of a reference in our DFT code (2 atoms): 3 s on 8 vCPUs (AMD EPYC).", "G₀W₀ of the host in our DFT code (10 atoms): 11 s on 16 vCPUs (AMD EPYC).", "G₀W₀ of a doped supercell in our DFT code, 3 runs (81 atoms): 44 to 95 s each on 16 vCPUs (AMD EPYC, Intel Xeon)."]}